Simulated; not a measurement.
{"material": "amorphous SiO₂/largely crystalline HfO₂ with an oxide layer of 50% Ca and 50% Ga", "family": "dipole layers between amorphous silica and largely crystalline hafnia", "design": {"dopant": "Ca", "codopant": "Ga", "share": 50}, "added_cations_1e14_per_cm2": {"Ca": 3.63, "Ga": 3.63}, "method": "Learned potentials made this structure. NEP89 quenched the two films, and PET-MAD relaxed them, and then, with every mass set to 25 u, melted the middle of the stack at 5000 K, held it at 3200 K for 4.5 ps, cooled it to 1400 K in 9 ps and then to 100 K, and relaxed it. r²SCAN at 500 eV (PAW, Γ point, dipole correction) then relaxed it for up to 12 steps, towards 0.12 eV/Å. Atoms tagged 0 stayed where the potentials put them, and those tagged 2 moved as one body. The undoped stacks' and crystalline oxides' values were calculated beforehand in the DFT code, with the same PAW files. A threshold shift is the vacuum step of a blank, which is the same stack with a layer of HfO₂, less this stack's.", "check_against_measurements": "This method missed its check: for six elements, differences between mean shifts were 0.32 V off, where 0.25 was allowed and predicting no change gives 0.44. That supports a large change's direction, and not its size. The other quantities are unchecked. No measured shift was compared for Ca. No measured shift was compared for Ga.", "limits": "There is no silicon channel, gate metal or fixed charge, and the layer was put at the interface by hand. The potentials have no explicit long-range electrostatics. PET-MAD's energies favour large dipoles more than r²SCAN's do, so it probably exaggerates differences between layers. The slab's free faces can set its gap. The melt's height is fixed by an assumed volume for each oxide, which the added thickness mostly repeats.", "note": "This is one small glass. Its step scatters from glass to glass by 0.6 to 1.2 V, depending on the layer, so only the mean of many is a prediction. A state's shares are as the DFT code divides it among the atoms, and another division would give other shares.", "zero_of_the_shifts": "The blank only adds HfO₂ to HfO₂, which should shift nothing, yet its vacuum step lies 0.26 ± 0.05 V from that of the stack with no layer, for an unknown cause. So the zero of these shifts is unsure by about that much, and those from the blank were mostly more negative than the measured ones.", "threshold_shift_of_all_cells_V": {"mean": -0.454, "standard_error": 0.081, "cells": 127, "mean_from_the_stack_with_no_layer": -0.193}, "r2SCAN": {"vacuum_step_hafnia_less_silica_eV": -0.492, "slab_gap_eV": 4.305, "highest_filled_state_shares": {"O": 0.94, "Si": 0.02, "Hf": 0.02, "Ga": 0.01, "Ca": 0.01}, "lowest_empty_state_shares": {"O": 0.62, "Si": 0.31, "Hf": 0.03, "Ga": 0.03, "Ca": 0.02}, "threshold_shift_V": -1.127, "largest_force_left_eV_per_angstrom": 0.075, "dopants": {"Ca": {"effective_coordination_number": 5.26, "oxygen_bond_angstrom": 2.352, "share_of_its_oxygens_on_Si": 0.55, "share_of_its_oxygens_on_Hf": 0.59}, "Ga": {"effective_coordination_number": 3.88, "oxygen_bond_angstrom": 1.836, "share_of_its_oxygens_on_Si": 0.46, "share_of_its_oxygens_on_Hf": 0.38}}, "Si_O_Si_bridges": 42, "oxygens_on_one_Si": 12, "O_O_bonds": 0}, "structure_from_the_learned_potentials": {"cell_angstrom": [10.5, 10.5, 29.0], "elements": "O O O O O O Si Si O Si Si O Si Si O O O Si O O O O O Si O Si O O O O O O Si O O Si Si Si O Si O O O O Si O O O Si O O Si Si Si O Si O O O Si O Si O O O Si O O O Si O O O Hf O Hf O O Hf O O O O O Hf Hf O O O O O O Hf O Hf O O O O Hf O O O O O O Hf Hf Hf Hf O O Hf O O O Hf Hf O O O Hf O O O Hf Hf Hf O Hf O O O Hf Hf O O Hf O O O O O Hf O Ga O Ga O Ca O Ga O O O Ca O Ca O O Ga Ca", "tags": "010010110101110000001111100001100101110110010101000011100010001111111111211221122212122212112112111122211112121122222122212122222121121112112111111111111111111111", "positions_angstrom": [[6.141, 8.973, 7.596], [10.37, 3.123, 12.278], [9.391, 1.949, 9.356], [10.166, 5.298, 6.55], [0.791, 7.679, 10.192], [6.963, 2.756, 8.708], [8.34, 3.188, 9.447], [4.239, 0.964, 12.371], [1.742, 6.793, 5.778], [4.645, 8.916, 10.794], [8.683, 5.002, 7.156], [2.186, 3.809, 13.43], [9.006, 2.278, 12.041], [2.635, 8.187, 16.072], [5.403, 3.307, 6.75], [3.148, 7.397, 7.955], [1.824, 9.548, 8.279], [3.17, 6.574, 6.55], [3.683, 3.306, 8.728], [4.172, 9.455, 9.345], [6.162, 8.987, 11.338], [8.306, 1.995, 13.5], [10.47, 7.998, 12.7], [3.494, 3.322, 10.36], [4.402, 7.237, 10.719], [0.199, 6.823, 6.3], [8.494, 9.266, 6.872], [4.538, 7.1, 5.822], [6.724, 8.22, 5.3], [4.04, 1.998, 11.123], [3.171, 3.035, 15.879], [7.877, 6.436, 6.934], [0.592, 8.653, 8.866], [1.938, 3.496, 10.769], [10.077, 9.801, 9.349], [9.054, 0.43, 9.829], [0.124, 6.944, 11.516], [6.52, 8.565, 12.911], [7.638, 0.006, 9.11], [7.81, 5.948, 11.963], [7.397, 7.208, 12.851], [3.407, 5.007, 6.802], [8.854, 4.558, 8.729], [1.086, 5.664, 12.011], [5.357, 8.448, 6.239], [9.202, 6.228, 11.173], [4.016, 9.436, 6.581], [5.815, 0.957, 12.805], [8.147, 7.855, 6.09], [7.968, 3.675, 6.47], [6.979, 1.038, 6.763], [7.304, 10.127, 7.584], [2.375, 2.544, 14.503], [5.177, 5.818, 10.225], [7.59, 9.604, 13.51], [4.506, 4.257, 7.717], [0.11, 7.644, 7.702], [5.345, 5.358, 8.631], [9.089, 0.744, 11.434], [3.329, 9.028, 8.029], [9.567, 7.525, 5.322], [6.842, 2.643, 7.098], [8.08, 3.198, 11.045], [6.943, 0.726, 15.403], [3.839, 9.95, 11.826], [6.797, 1.527, 13.973], [4.263, 4.66, 10.923], [3.623, 6.928, 15.849], [6.667, 5.768, 10.808], [1.217, 4.025, 12.13], [1.735, 8.163, 14.747], [3.458, 1.469, 13.725], [10.31, 3.574, 23.698], [5.611, 6.803, 16.083], [1.361, 2.684, 17.899], [10.309, 10.264, 22.172], [5.059, 9.146, 21.885], [4.981, 8.073, 18.03], [4.997, 6.615, 19.522], [5.058, 6.424, 21.686], [5.06, 3.895, 21.876], [6.807, 3.575, 23.695], [1.651, 0.031, 18.159], [8.559, 9.15, 21.879], [5.031, 1.57, 19.613], [6.809, 5.013, 22.166], [10.311, 6.38, 23.637], [10.307, 1.131, 23.649], [5.11, 2.941, 17.884], [1.558, 9.145, 21.88], [1.906, 7.959, 17.552], [3.224, 2.562, 19.546], [1.558, 7.672, 23.269], [3.44, 5.273, 19.82], [3.072, 3.761, 17.895], [8.56, 3.9, 21.883], [3.22, 7.824, 19.801], [10.042, 4.117, 16.203], [10.363, 5.249, 20.033], [6.66, 9.379, 18.307], [5.067, 1.174, 21.688], [8.559, 6.427, 21.683], [3.306, 8.82, 23.7], [6.761, 0.041, 20.047], [5.202, 5.67, 14.43], [3.381, 0.101, 20.098], [6.837, 4.026, 18.303], [1.559, 2.426, 23.274], [8.695, 6.639, 19.663], [5.058, 7.674, 23.272], [1.574, 5.208, 18.014], [6.804, 2.59, 19.783], [10.311, 5.011, 22.166], [3.31, 6.378, 23.641], [1.563, 6.422, 21.683], [10.307, 8.822, 23.696], [3.309, 10.259, 22.171], [3.314, 9.402, 18.437], [6.808, 6.381, 23.64], [6.809, 8.823, 23.698], [8.56, 1.179, 21.688], [1.415, 1.366, 19.58], [1.561, 3.892, 21.879], [7.068, 7.809, 19.475], [3.31, 3.572, 23.696], [3.31, 5.01, 22.166], [8.558, 7.677, 23.268], [5.06, 2.427, 23.27], [3.312, 1.13, 23.641], [8.553, 1.313, 19.531], [1.555, 1.172, 21.691], [6.754, 5.26, 19.981], [10.313, 7.696, 19.284], [6.809, 10.265, 22.173], [10.3, 3.97, 18.272], [10.236, 0.078, 20.043], [5.361, 5.567, 17.758], [8.559, 2.426, 23.275], [3.434, 9.577, 16.316], [10.209, 2.558, 19.769], [6.813, 1.132, 23.648], [5.049, 0.205, 18.083], [7.22, 5.24, 15.943], [1.593, 6.624, 19.445], [8.36, 10.43, 17.969], [6.587, 4.544, 14.294], [5.221, 8.286, 13.823], [7.893, 9.582, 15.296], [6.033, 2.841, 14.543], [10.363, 9.274, 17.666], [7.892, 4.761, 13.059], [9.038, 5.61, 16.092], [9.607, 7.247, 15.729], [9.714, 9.847, 15.396], [1.047, 1.768, 14.775], [9.632, 1.893, 15.629], [6.951, 8.433, 16.4], [4.643, 1.192, 16.003], [8.624, 5.439, 18.066], [8.488, 2.779, 17.916], [10.421, 8.332, 14.479], [3.506, 6.766, 13.51]]}, "structure_after_r2SCAN": {"cell_angstrom": [10.5, 10.5, 29.0], "elements": "O O O O O O Si Si O Si Si O Si Si O O O Si O O O O O Si O Si O O O O O O Si O O Si Si Si O Si O O O O Si O O O Si O O Si Si Si O Si O O O Si O Si O O O Si O O O Si O O O Hf O Hf O O Hf O O O O O Hf Hf O O O O O O Hf O Hf O O O O Hf O O O O O O Hf Hf Hf Hf O O Hf O O O Hf Hf O O O Hf O O O Hf Hf Hf O Hf O O O Hf Hf O O Hf O O O O O Hf O Ga O Ga O Ca O Ga O O O Ca O Ca O O Ga Ca", "tags": "010010110101110000001111100001100101110110010101000011100010001111111111211221122212122212112112111122211112121122222122212122222121121112112111111111111111111111", "positions_angstrom": [[6.141, 8.973, 7.596], [10.346, 3.154, 12.181], [9.391, 1.949, 9.356], [10.166, 5.298, 6.55], [0.862, 7.634, 10.109], [6.963, 2.756, 8.708], [8.337, 3.187, 9.439], [4.163, 0.933, 12.291], [1.742, 6.793, 5.778], [4.576, 8.878, 10.802], [8.683, 5.002, 7.156], [2.186, 3.896, 13.278], [8.999, 2.277, 11.989], [2.648, 8.235, 15.734], [5.403, 3.307, 6.75], [3.148, 7.397, 7.955], [1.824, 9.548, 8.279], [3.17, 6.574, 6.55], [3.683, 3.306, 8.728], [4.172, 9.455, 9.345], [6.09, 8.971, 11.335], [8.302, 2.002, 13.427], [10.402, 8.123, 12.451], [3.467, 3.318, 10.335], [4.348, 7.214, 10.677], [0.199, 6.823, 6.3], [8.494, 9.266, 6.872], [4.538, 7.1, 5.822], [6.724, 8.22, 5.3], [3.952, 1.949, 11.033], [3.215, 3.207, 15.631], [7.877, 6.436, 6.934], [0.592, 8.653, 8.866], [1.897, 3.548, 10.66], [10.077, 9.801, 9.349], [9.056, 0.427, 9.82], [0.104, 6.967, 11.397], [6.623, 8.646, 12.86], [7.638, 0.006, 9.11], [7.843, 6.023, 11.901], [7.603, 7.377, 12.715], [3.407, 5.007, 6.802], [8.854, 4.558, 8.729], [1.057, 5.704, 11.96], [5.357, 8.448, 6.239], [9.214, 6.203, 11.038], [4.016, 9.436, 6.581], [5.742, 0.894, 12.674], [8.147, 7.855, 6.09], [7.968, 3.675, 6.47], [6.979, 1.038, 6.763], [7.304, 10.127, 7.584], [2.353, 2.622, 14.374], [5.153, 5.816, 10.229], [7.592, 9.838, 13.375], [4.506, 4.257, 7.717], [0.11, 7.644, 7.702], [5.345, 5.358, 8.631], [9.102, 0.738, 11.414], [3.329, 9.028, 8.029], [9.567, 7.525, 5.322], [6.842, 2.643, 7.098], [8.038, 3.189, 11.024], [6.944, 0.713, 15.315], [3.753, 9.898, 11.823], [6.814, 1.374, 13.816], [4.261, 4.633, 10.926], [3.605, 6.93, 15.589], [6.638, 5.827, 10.818], [1.163, 4.058, 12.008], [1.742, 8.075, 14.418], [3.39, 1.512, 13.602], [10.355, 3.706, 23.318], [5.608, 6.963, 15.632], [1.48, 2.9, 17.623], [10.353, 10.396, 21.793], [5.104, 9.278, 21.505], [5.028, 8.162, 17.632], [5.038, 6.729, 19.14], [5.103, 6.556, 21.306], [5.104, 4.026, 21.496], [6.851, 3.706, 23.315], [1.76, 0.23, 17.76], [8.603, 9.281, 21.5], [5.106, 1.669, 19.253], [6.853, 5.144, 21.786], [10.356, 6.512, 23.258], [10.351, 1.262, 23.27], [5.174, 2.986, 17.528], [1.602, 9.276, 21.501], [1.896, 8.103, 17.209], [3.33, 2.709, 19.256], [1.602, 7.804, 22.89], [3.438, 5.386, 19.5], [3.224, 3.998, 17.682], [8.604, 4.031, 21.504], [3.264, 7.941, 19.42], [10.071, 4.238, 15.85], [10.389, 5.386, 19.656], [6.694, 9.473, 17.972], [5.111, 1.305, 21.309], [8.603, 6.558, 21.303], [3.35, 8.952, 23.32], [6.809, 0.171, 19.676], [5.159, 5.647, 14.058], [3.424, 0.217, 19.722], [6.862, 4.151, 17.924], [1.603, 2.557, 22.894], [8.709, 6.764, 19.29], [5.103, 7.805, 22.892], [1.622, 5.394, 17.649], [6.866, 2.719, 19.416], [10.356, 5.142, 21.786], [3.354, 6.509, 23.262], [1.608, 6.553, 21.304], [10.352, 8.953, 23.317], [3.353, 10.39, 21.792], [3.358, 9.514, 18.065], [6.853, 6.512, 23.261], [6.854, 8.954, 23.318], [8.604, 1.311, 21.309], [1.499, 1.536, 19.211], [1.605, 4.024, 21.5], [7.057, 7.922, 19.172], [3.355, 3.703, 23.317], [3.354, 5.142, 21.787], [8.602, 7.808, 22.888], [5.105, 2.558, 22.891], [3.356, 1.261, 23.261], [8.599, 1.457, 19.153], [1.599, 1.304, 21.312], [6.798, 5.384, 19.594], [10.324, 7.831, 18.951], [6.854, 10.396, 21.794], [10.384, 4.126, 17.912], [10.305, 0.21, 19.634], [5.216, 5.571, 17.458], [8.604, 2.558, 22.895], [3.463, 9.616, 15.92], [10.246, 2.696, 19.388], [6.858, 1.264, 23.269], [5.08, 0.272, 17.74], [7.128, 5.26, 15.709], [1.606, 6.771, 19.092], [8.4, 10.542, 17.604], [6.505, 4.466, 14.094], [5.508, 8.273, 13.967], [8.014, 9.634, 15.182], [6.03, 2.749, 14.307], [10.446, 9.485, 17.466], [7.926, 4.857, 13.007], [8.972, 5.661, 15.724], [9.507, 7.281, 15.295], [9.822, 9.92, 15.167], [1.005, 1.892, 14.623], [9.576, 1.984, 15.485], [7.118, 8.409, 16.201], [4.657, 1.354, 15.776], [8.654, 5.565, 17.695], [8.534, 2.893, 17.532], [10.446, 8.41, 14.229], [3.12, 6.195, 13.478]]}, "run_times": ["melt and quench of 2 cells with the learned potential PET-MAD, 64 runs (162 atoms): 1,924 to 5,153 s each on 4 vCPUs (AMD EPYC, Intel Xeon).", "r²SCAN relaxation, 127 runs (162 atoms): 104 to 951 s each on 16 vCPUs (AMD EPYC, Intel Xeon).", "HSE06 single point, 4 runs (162 atoms): 453 to 1,264 s each on 16 vCPUs (AMD EPYC, Intel Xeon)."]}